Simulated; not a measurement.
{"formula": "Rb3Na(TeO3)2", "space_group": "P-3m1", "property": "relaxed structure and formation energy", "method": {"name": "r²SCAN", "program": "dft", "known_error": "On oxides and halides in our tests, it missed measured formation enthalpies by 0.07 eV per atom and volumes by 1% on average. Its competing phases and elements may have used any of our builds. Put on one zero, their energies agreed within 0.13 meV per atom in nine of ten, but about one magnetic run in fifty ended in another state."}, "notes": ["A learned potential took the relaxation's first steps, and DFT finished it. No distortion of lower symmetry was looked for, except any that an order of spins or orbitals brings, so the crystal may be unstable against one.", "The values with spin–orbit coupling rest on a further run, with no atom moved. All the others leave it out.", "The hull is built from a list of measured and predicted phases of these elements, in the same method. Most of those were relaxed by a learned potential and then loosely by DFT, which in a few left the potential's cell as it was.", "A label such as Rb1 counts that element's sites, in the structure's order.", "The formation energy is relative to bcc Rb, bcc Na, trigonal Te and O₂ molecules.", "Our list of phases has no other structure of this formula, so none was compared.", "The gap in r²SCAN is typically 20 to 30% too narrow, by our tests."], "values": {"formation_energy_eV_per_atom": -1.597, "energy_above_hull_meV_per_atom": 18, "cohesive_energy_eV_per_atom": 3.67, "band_gap_eV": 3.72, "gap_is_direct": false, "least_direct_gap_eV": 3.88, "density_g_per_cm3": 4.19, "volume_Å3_per_atom": 20.81, "magnetic_order": "none", "formation_energy_with_spin_orbit_eV_per_atom": -1.589, "band_gap_with_spin_orbit_eV": 3.72, "least_direct_gap_with_spin_orbit_eV": 3.87, "dimensions_of_bonding": 3, "is_polar": false, "nearest_neighbours_Å": {"Te–O": 1.86, "Na–O": 2.49, "Rb–O": 2.9}, "neighbours": {"Rb1": "6 O at 2.90 Å", "Rb2": "9 O (3 at 3.08 and 6 at 3.16 Å), 5 Te (1 at 3.43, 3 at 3.84 and 1 at 3.98 Å) and 3 Na at 3.75 Å", "Na": "6 O at 2.49 Å [NaO₆ octahedron, angles 85 to 95°]", "Te": "3 O at 1.86 Å and 8 Rb at 3.43 to 3.98 Å", "O": "1 Te at 1.86 Å, 1 Na at 2.49 Å and 4 Rb (1 at 2.90, 1 at 3.08 and 2 at 3.16 Å)"}, "shortest_distances_of_other_pairs_Å": {"Rb–Na": 3.71}, "lowest_mixture_of_other_formulas": [{"formula": "Rb2TeO3", "space_group": "P-3", "share_of_atoms": 0.75, "formation_energy_eV_per_atom": -1.612, "structure_is_by_analogy": true}, {"formula": "Na2TeO3", "space_group": "P2_1/c", "share_of_atoms": 0.25, "formation_energy_eV_per_atom": -1.626, "structure_is_from": "the Materials Project"}], "energy_above_that_mixture_meV_per_atom": 18}, "structure": {"cell": {"a": 6.237, "c": 7.412}, "sites": [["Rb", "1a", 0, 0, 0], ["Rb", "2d", "1/3", "2/3", 0.3591], ["Na", "1b", 0, 0, 0.5], ["Te", "2d", "1/3", "2/3", 0.8223], ["O", "6i", 0.1801, 0.8199, 0.7091]], "relaxed_in": "r²SCAN", "before_relaxation": {"source": "a calculated one from the Alexandria database", "space_group": "P-3m1", "cell": {"a": 6.379, "c": 7.521}, "sites": [["Rb", "1a", 0, 0, 0], ["Rb", "2d", "1/3", "2/3", 0.3586], ["Na", "1b", 0, 0, 0.5], ["Te", "2d", "1/3", "2/3", 0.8213], ["O", "6i", 0.1808, 0.8192, 0.7105]]}}, "notes_on_the_results": {"notes": ["Through its 6 O, Na shares corners with 6 Te. Through its 3 O, Te shares corners with 3 Na. That count leaves out Rb.", "No moments survive from a start with parallel spins.", "The band gap is indirect, from a point near k = (0, 0.03, 0.28) to K. The least direct gap lies at a point near k = (0.31, 0.31, 0). Here k is in the reciprocal axes of the conventional cell."]}, "run_times": {"relaxation_and_ground_state": ["The learned potential PET-MAD, first guess at the structure, which DFT may not use (12 atoms): 16 s on 4 vCPUs (AMD EPYC).", "r²SCAN single point, 3 runs (12 atoms): from 5 s (36 k-points) to 14 s (144 k-points) on 4 vCPUs (Intel Xeon), summing to 27 s.", "r²SCAN relaxation (12 atoms, 36 k-points, 5 steps): 8 s on 4 vCPUs (Intel Xeon).", "r²SCAN single point with band energies, 2 runs (12 atoms, 36 k-points): 8 s (bands at 16 k-points) and 14 s (bands at 40 k-points) on 4 vCPUs (Intel Xeon).", "r²SCAN+SOC single point with band energies (12 atoms, 36 k-points, bands at 11 k-points): 8 s on 16 vCPUs (Intel Xeon).", "Together these used 7.0 vCPU-minutes."]}}